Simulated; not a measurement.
{"series": "Ions by the loss of NMe2 from SnH₃₋ₙ(NMe2)ₙ, in the gas", "what_changes": "the number of H ligands that NMe2 replaces, n", "about": "These values are gathered from the members' own records, and the series may have further members that aren't given here. A pair of members is compared in the methods that have both. The methods disagree on it if two put it in opposite orders, each by more than any stated margin, and it's otherwise too close to tell if one is within that margin. Signs are counted likewise. A percentage is null where the mean size is within the margin. Agreement between methods doesn't show that they're right.", "quantities": [{"quantity": "the threshold at 0 K of dissociative attachment, with the electron on what is lost, in eV", "methods_and_checks": ["A threshold is the least energy that an electron has to bring for the parts at rest, with no barrier or resonance calculated, and a negative one means that the step gives out energy. Single points in PySCF, in a triple-zeta basis with diffuse functions (quadruple zeta for CCSD(T)), on ωB97X-D3(BJ) structures, with a shared spin–orbit shift and, unless the value is vertical, zero-point energy. A member may never have been made. Each ion has the lowest form that any start reached. Other isomers weren't searched for, and may lie lower. Thresholds of attachment aren't checked against measurements."], "members": [{"member": "e⁻ + SnH2(NMe2) → SnH2 + NMe2⁻", "ωB97M-V": 1.08, "PBE0-D3(BJ)": 1.2, "r²SCAN-D4": 1.22, "B2GP-PLYP-D3(BJ)": 1.17, "CCSD(T)": 1.1}, {"member": "e⁻ + SnH(NMe2)2 → SnH(NMe2) + NMe2⁻", "ωB97M-V": 0.5, "PBE0-D3(BJ)": 0.59, "r²SCAN-D4": 0.6, "B2GP-PLYP-D3(BJ)": 0.51, "CCSD(T)": 0.49}, {"member": "e⁻ + Sn(NMe2)3 → Sn(NMe2)2 + NMe2⁻", "ωB97M-V": 0.31, "PBE0-D3(BJ)": 0.41, "r²SCAN-D4": 0.42, "B2GP-PLYP-D3(BJ)": 0.32}], "agreement": {"margin": 0.05, "all methods": {"on_each_member's_sign": {"agree": 3, "disagree": 0}, "on_each_pair's_order": {"agree": 3, "disagree": 0}}, "PBE0-D3(BJ) against ωB97M-V": {"on_each_member's_sign": {"agree": 3, "disagree": 0}, "on_each_pair's_order": {"agree": 3, "disagree": 0}, "mean_difference": 0.103, "mean_absolute_difference_as_percent_of_the_mean_size": 16.4, "mean_absolute_difference_in_changes_between_members_as_percent_of_their_mean_size": 3.9}, "r²SCAN-D4 against ωB97M-V": {"on_each_member's_sign": {"agree": 3, "disagree": 0}, "on_each_pair's_order": {"agree": 3, "disagree": 0}, "mean_difference": 0.117, "mean_absolute_difference_as_percent_of_the_mean_size": 18.5, "mean_absolute_difference_in_changes_between_members_as_percent_of_their_mean_size": 5.2}, "B2GP-PLYP-D3(BJ) against ωB97M-V": {"on_each_member's_sign": {"agree": 3, "disagree": 0}, "on_each_pair's_order": {"agree": 3, "disagree": 0}, "mean_difference": 0.0367, "mean_absolute_difference_as_percent_of_the_mean_size": 5.8, "mean_absolute_difference_in_changes_between_members_as_percent_of_their_mean_size": 10.4}, "CCSD(T) against ωB97M-V": {"on_each_member's_sign": {"agree": 2, "disagree": 0}, "on_each_pair's_order": {"agree": 1, "disagree": 0}, "mean_difference": 0.005, "mean_absolute_difference_as_percent_of_the_mean_size": 1.9, "mean_absolute_difference_in_changes_between_members_as_percent_of_their_mean_size": 5.2}}}, {"quantity": "the threshold at 0 K of dissociative ionisation, in eV", "methods_and_checks": ["A threshold is the least energy that an electron has to bring for the parts at rest, with no barrier or resonance calculated, and a negative one means that the step gives out energy. Single points in PySCF, in a triple-zeta basis with diffuse functions (quadruple zeta for CCSD(T)), on ωB97X-D3(BJ) structures, with a shared spin–orbit shift and, unless the value is vertical, zero-point energy. A member may never have been made. Each ion has the lowest form that any start reached. Other isomers weren't searched for, and may lie lower. The check that follows covers only the members that are marked as within it. On 16 measured thresholds of dissociative ionisation (of halomethanes, three hydrides and three carbonyls), ωB97M-V is off by a mean of 0.25 eV (2.1%), which passes the limit of 3% that was set beforehand, as do its trends."], "members": [{"member": "e⁻ + SnH2(NMe2) → SnH2⁺ (as loosely held pieces) + NMe2 + 2 e⁻", "note": "SnH2⁺ has 2 stretched or broken Sn–H bonds (2.47 Å) and 1 new H–H contact at a bonding distance (0.76 Å). Without the long bonds, its pieces are Sn (Hirshfeld charge +0.86) and H2 (Hirshfeld charge +0.14). So this value isn't comparable with an intact ion's.", "ωB97M-V": 9.27, "PBE0-D3(BJ)": 9.35, "r²SCAN-D4": 9.44, "B2GP-PLYP-D3(BJ)": 9.26, "CCSD(T)": 9.36}, {"member": "e⁻ + SnH(NMe2)2 → SnH(NMe2)⁺ + NMe2 + 2 e⁻", "ωB97M-V": 8.69, "PBE0-D3(BJ)": 8.6, "r²SCAN-D4": 8.6, "B2GP-PLYP-D3(BJ)": 8.74, "CCSD(T)": 8.87}, {"member": "e⁻ + Sn(NMe2)3 → Sn(NMe2)2⁺ + NMe2 + 2 e⁻", "ωB97M-V": 7.9, "PBE0-D3(BJ)": 7.77, "r²SCAN-D4": 7.72, "B2GP-PLYP-D3(BJ)": 7.85}], "agreement": {"margin": 0.05, "all methods": {"on_each_member's_sign": {"agree": 3, "disagree": 0}, "on_each_pair's_order": {"agree": 3, "disagree": 0}}, "PBE0-D3(BJ) against ωB97M-V": {"on_each_member's_sign": {"agree": 3, "disagree": 0}, "on_each_pair's_order": {"agree": 3, "disagree": 0}, "mean_difference": -0.0467, "mean_absolute_difference_as_percent_of_the_mean_size": 1.2, "mean_absolute_difference_in_changes_between_members_as_percent_of_their_mean_size": 15.3}, "r²SCAN-D4 against ωB97M-V": {"on_each_member's_sign": {"agree": 3, "disagree": 0}, "on_each_pair's_order": {"agree": 3, "disagree": 0}, "mean_difference": -0.0333, "mean_absolute_difference_as_percent_of_the_mean_size": 1.7, "mean_absolute_difference_in_changes_between_members_as_percent_of_their_mean_size": 25.5}, "B2GP-PLYP-D3(BJ) against ωB97M-V": {"on_each_member's_sign": {"agree": 3, "disagree": 0}, "on_each_pair's_order": {"agree": 3, "disagree": 0}, "mean_difference": -0.00333, "mean_absolute_difference_as_percent_of_the_mean_size": 0.4, "mean_absolute_difference_in_changes_between_members_as_percent_of_their_mean_size": 7.3}, "CCSD(T) against ωB97M-V": {"on_each_member's_sign": {"agree": 2, "disagree": 0}, "on_each_pair's_order": {"agree": 1, "disagree": 0}, "mean_difference": 0.135, "mean_absolute_difference_as_percent_of_the_mean_size": 1.5, "mean_absolute_difference_in_changes_between_members_as_percent_of_their_mean_size": 15.5}}}, {"quantity": "the threshold at 0 K of dissociative attachment, with the electron on what remains, in eV", "methods_and_checks": ["A threshold is the least energy that an electron has to bring for the parts at rest, with no barrier or resonance calculated, and a negative one means that the step gives out energy. Single points in PySCF, in a triple-zeta basis with diffuse functions (quadruple zeta for CCSD(T)), on ωB97X-D3(BJ) structures, with a shared spin–orbit shift and, unless the value is vertical, zero-point energy. A member may never have been made. Each ion has the lowest form that any start reached. Other isomers weren't searched for, and may lie lower. Thresholds of attachment aren't checked against measurements."], "members": [{"member": "e⁻ + SnH2(NMe2) → SnH2⁻ + NMe2", "ωB97M-V": 0.41, "PBE0-D3(BJ)": 0.36, "r²SCAN-D4": 0.28, "B2GP-PLYP-D3(BJ)": 0.52, "CCSD(T)": 0.44}, {"member": "e⁻ + SnH(NMe2)2 → SnH(NMe2)⁻ + NMe2", "ωB97M-V": 0.37, "PBE0-D3(BJ)": 0.34, "r²SCAN-D4": 0.29, "B2GP-PLYP-D3(BJ)": 0.45, "CCSD(T)": 0.42}, {"member": "e⁻ + Sn(NMe2)3 → Sn(NMe2)2⁻ + NMe2", "ωB97M-V": 0.32, "PBE0-D3(BJ)": 0.31, "r²SCAN-D4": 0.28, "B2GP-PLYP-D3(BJ)": 0.39}], "agreement": {"margin": 0.05, "all methods": {"on_each_member's_sign": {"agree": 3, "disagree": 0}, "on_each_pair's_order": {"agree": 0, "disagree": 0, "too_close_to_tell": 3}}, "PBE0-D3(BJ) against ωB97M-V": {"on_each_member's_sign": {"agree": 3, "disagree": 0}, "on_each_pair's_order": {"agree": 0, "disagree": 0, "too_close_to_tell": 3}, "mean_difference": -0.03, "mean_absolute_difference_as_percent_of_the_mean_size": 8.2, "mean_absolute_difference_in_changes_between_members_as_percent_of_their_mean_size": 44.4}, "r²SCAN-D4 against ωB97M-V": {"on_each_member's_sign": {"agree": 3, "disagree": 0}, "on_each_pair's_order": {"agree": 0, "disagree": 0, "too_close_to_tell": 3}, "mean_difference": -0.0833, "mean_absolute_difference_as_percent_of_the_mean_size": 22.7, "mean_absolute_difference_in_changes_between_members_as_percent_of_their_mean_size": 100.0}, "B2GP-PLYP-D3(BJ) against ωB97M-V": {"on_each_member's_sign": {"agree": 3, "disagree": 0}, "on_each_pair's_order": {"agree": 1, "disagree": 0, "too_close_to_tell": 2}, "mean_difference": 0.0867, "mean_absolute_difference_as_percent_of_the_mean_size": 23.6, "mean_absolute_difference_in_changes_between_members_as_percent_of_their_mean_size": 44.4}, "CCSD(T) against ωB97M-V": {"on_each_member's_sign": {"agree": 2, "disagree": 0}, "on_each_pair's_order": {"agree": 0, "disagree": 0, "too_close_to_tell": 1}, "mean_difference": 0.04, "mean_absolute_difference_as_percent_of_the_mean_size": 10.3, "mean_absolute_difference_in_changes_between_members_as_percent_of_their_mean_size": null}}}]}